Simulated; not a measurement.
{"formula": "Rb5Hg19", "space_group": "I4/m", "property": "Bader charges", "method": {"name": "r²SCAN, with Bader's analysis of the density", "program": "our DFT code", "known_error": "In our tests on over 100 crystals, our DFT code's and VASP's mean charges of an element differed by 0.01 e in the median, and by about 0.3 e at most, in perchlorates, where our DFT code's match a calculation with all the electrons."}, "notes": ["Sites are numbered by element in the order of the structure's list, and are given only where an element's atoms differ by 0.05 e or more.", "A Bader charge is not an oxidation state: in a salt it's usually smaller, and in an alloy it also counts how the atoms share the space.", "Our own script averages the atoms' charges, and gives any maximum of the density on a bond between two like atoms of a non-metal or metalloid to those atoms.", "Electrons between the atoms, as in an electride, count as an atom's unless the density has a maximum there.", "The values leave out spin–orbit coupling."], "structure": {"cell": {"a": 11.876, "c": 10.706}, "sites": [["Rb", "2a", 0, 0, 0], ["Rb", "8h", 0.1752, 0.3794, 0], ["Hg", "2b", 0, 0, 0.5], ["Hg", "4d", 0, 0.5, 0.25], ["Hg", "16i", 0.0802, 0.1726, 0.2859], ["Hg", "16i", 0.1127, 0.7042, 0.1396]], "relaxed_in": "r²SCAN", "starting_structure": "a calculated one from the Materials Project"}, "values": {"mean_charges_e": {"Rb": 0.78, "Hg": -0.2}, "charges_of_unlike_sites_e": {"Hg1": -0.14, "Hg2": -0.21, "Hg3": -0.18, "Hg4": -0.23}, "mean_basin_volumes_Å3": {"Rb": 28.6, "Hg": 32.2}}, "ground_state": {"method": "r²SCAN", "program": "our DFT code", "energy_above_hull_meV_per_atom": 0, "magnetic_order": "none"}, "run_times": {"this_property": ["Our DFT code, r²SCAN single point with Bader charges (24 atoms, 108 k-points): 23 s on 16 vCPUs (AMD EPYC)."]}}